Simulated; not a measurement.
{"formula": "Pb2MgIrO6", "space_group": "P2_1/c", "property": "magnetic ground state among collinear orders", "method": {"name": "r²SCAN", "program": "dft", "known_error": "On oxides and halides that come out as metals without a U in our tests, it told rightly whether a magnet has a net moment or is an antiferromagnet in 25 of 44, and gave moments to 32 of 38 that have no magnetic order. Its competing phases and elements may have used any of our builds. Put on one zero, their energies agreed within 0.13 meV per atom in nine of ten, but about one magnetic run in fifty ended in another state."}, "notes": ["The moments are spins alone, and a site's is that within a sphere whose radius is about 0.4 of its atom's shortest bond. That holds only a third to three quarters of a 4d or 5d ion's spin.", "A label such as O1 counts that element's sites, in the structure's order.", "The values with spin–orbit coupling rest on a further run, with no atom moved and the spins started along c. All the others leave it out.", "Without a U, r²SCAN can turn an insulating oxide or halide with moments into a metal.", "The magnetic orders were compared without spin–orbit coupling, which is strong on Ir, and can change which is lowest.", "r²SCAN can give a metal moments that are too large, or that the real one lacks, and can choose the wrong order."], "caution": "Some of these results are doubtful; see the notes after them.", "values": {"magnetic_order": "antiferromagnetic", "kind_of_order_is_decided_in_this_method": true, "net_moment_μB_per_formula_unit": 0.0, "site_moments_μB": {"Ir": [0.92, -0.92], "O1": [0.12, -0.12], "O2": [0.12, -0.12], "O3": [0.18, -0.18]}, "with_spin_orbit": {"sizes_of_spin_moments_μB": {"Ir": 0.84, "O": 0.13}}, "without_it_on_the_same_k_points": {"sizes_of_spin_moments_μB": {"Ir": 0.92, "O": 0.14}}, "list_of_orders": [{"order": "the ground state's order (spins opposed in all of the Ir–Ir pairs at 5.57 Å, 2/3 at 5.61 Å and none at 5.67 Å)", "energy_meV_per_magnetic_atom": -113}, {"order": "spins opposed in half of the Ir–Ir pairs at 5.57 Å, 2/3 at 5.61 Å and all at 5.67 Å", "energy_meV_per_magnetic_atom": -89}, {"order": "spins opposed in half of the Ir–Ir pairs at 5.57 Å, 2/3 at 5.61 Å and none at 5.67 Å", "energy_meV_per_magnetic_atom": -82}, {"order": "spins opposed in half of the Ir–Ir pairs at 5.57 Å, 1/3 at 5.61 Å and all at 5.67 Å", "energy_meV_per_magnetic_atom": -78}, {"order": "parallel spins", "energy_meV_per_magnetic_atom": 0}]}, "structure": {"cell": {"a": 5.665, "b": 5.614, "c": 9.72, "beta": 126.19}, "sites": [["Pb", "4e", 0.2386, 0.0084, 0.7507], ["Mg", "2a", 0, 0, 0], ["Ir", "2d", 0.5, 0, 0.5], ["O", "4e", 0.2144, 0.2352, 0.4601], ["O", "4e", 0.2284, 0.7505, 0.4596], ["O", "4e", 0.3284, 0.0049, 0.2604]], "relaxed_in": "r²SCAN", "starting_structure": "a calculated one from the Alexandria database"}, "ground_state": {"method": "r²SCAN", "program": "dft", "energy_above_hull_meV_per_atom": 45}, "notes_on_the_results": {"notes": ["By their coarse meshes of k-points, the list's energies can be several meV off.", "Spins are opposed in all of the Ir–Ir pairs at 5.57 Å and in 2/3 at 5.61 Å. The spins form alternating (001) layers, 3.9 Å apart.", "This is the lowest state found from nine collinear starts. The list's distances and energies, per Ir, are from rougher runs with fewer k-points, on the structure relaxed from parallel spins. With the two compared states relaxed and with the full k-points, this state lies 113 meV per Ir below parallel spins. The list leaves out further states, from −74 up.", "Spin–orbit coupling takes the ground state's density of states at the Fermi level from 0.06 to 0.11 per eV per atom."]}}